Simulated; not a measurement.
{"formula": "Ba3In4Sn4", "space_group": "Immm", "property": "Bader charges", "method": {"name": "r²SCAN, with Bader's analysis of the density", "program": "our DFT code", "known_error": "In our tests on over 100 crystals, our DFT code's and VASP's mean charges of an element differed by 0.01 e in the median, and by about 0.3 e at most, in perchlorates, where our DFT code's match a calculation with all the electrons."}, "notes": ["Sites are numbered by element in the order of the structure's list, and are given only where an element's atoms differ by 0.05 e or more.", "A Bader charge is not an oxidation state: in a salt it's usually smaller, and in an alloy it also counts how the atoms share the space.", "Our own script averages the atoms' charges, and gives any maximum of the density on a bond between two like atoms of a non-metal or metalloid to those atoms.", "Electrons between the atoms, as in an electride, count as an atom's unless the density has a maximum there.", "The values leave out spin–orbit coupling."], "values": {"mean_charges_e": {"Ba": 1.23, "In": -0.13, "Sn": -0.8}, "charges_of_unlike_sites_e": {"Sn1": -0.97, "Sn2": -0.62}, "mean_basin_volumes_Å3": {"Ba": 30.1, "In": 29.9, "Sn": 38.0}}, "structure": {"cell": {"a": 5.396, "b": 7.96, "c": 16.853}, "sites": [["Ba", "2a", 0, 0, 0], ["Ba", "4j", 0.5, 0, 0.3742], ["In", "8l", 0, 0.3039, 0.3299], ["Sn", "4h", 0, 0.184, 0.5], ["Sn", "4i", 0, 0, 0.213]], "relaxed_in": "r²SCAN", "starting_structure": "a calculated one from the Alexandria database"}, "ground_state": {"method": "r²SCAN", "program": "our DFT code", "energy_above_hull_meV_per_atom": 70, "magnetic_order": "none"}, "run_times": {"this_property": ["Our DFT code, r²SCAN single point with Bader charges (11 atoms, 243 k-points): 46 s on 4 vCPUs (AMD EPYC)."]}}